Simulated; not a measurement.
{"formula": "BaCuScTe3", "space_group": "Cmcm", "property": "quasiparticle band gap", "method": {"name": "G₀W₀ from r²SCAN with the DFT code's correction for the incomplete basis, without phonons or spin–orbit coupling, but for the values that name the coupling", "program": "The DFT code, with the basis correction from", "known_error": "In our tests on 40 compounds of Cu, G₀W₀ from r²SCAN with the basis correction and the self-energy's diagonal alone missed 26 measured band gaps by 0.3 eV on average (by 14% in the median) and by 0.8 at worst, and was too wide in 6 and too narrow in 20. It lay from 0.19 eV below to 0.78 eV above the 14 measured optical gaps, which excitons can lower, and differed from them by 7% in the median. Spin–orbit coupling was included in those tests."}, "notes": ["For the gap with spin–orbit coupling, each band edge is moved as the coupling moves it in r²SCAN.", "Coordinates of k are in the reciprocal axes of the conventional cell."], "structure": {"cell": {"a": 4.317, "b": 14.662, "c": 10.981}, "sites": [["Ba", "4c", 0, 0.2485, 0.25], ["Cu", "4c", 0, 0.5344, 0.25], ["Sc", "4a", 0, 0, 0], ["Te", "4c", 0, 0.9328, 0.25], ["Te", "8f", 0, 0.3672, 0.5523]], "relaxed_in": "r²SCAN+rVV10", "starting_structure": "a calculated one, made by putting other elements into a structure from the Materials Project or the Crystallography Open Database and relaxing it with the learned potential PET-OMat"}, "values": {"band_gap_eV": 1.15, "gap_type": "indirect", "valence_top_at": "Γ", "conduction_bottom_at": "zone-boundary point k = (0, 1, 0)", "least_direct_gap_eV": 1.5, "least_direct_gap_at": "zone-boundary point k = (0, 1, 0)", "numerical_error_eV": 0.25, "quasiparticle_weight_at_valence_top": 0.75, "quasiparticle_weight_at_conduction_bottom": 0.74, "gap_between_the_same_states_in_r²SCAN_eV": 0.43, "gap_between_the_same_states_with_bare_exchange_eV": 7.6, "band_gap_with_spin_orbit_eV": 0.96, "least_direct_gap_with_spin_orbit_eV": 1.32}, "ground_state": {"method": "r²SCAN+rVV10", "program": "dft", "energy_above_hull_meV_per_atom": 0, "band_gap_eV": 0.42, "band_gap_with_spin_orbit_eV": 0.22, "magnetic_order": "none"}, "notes_on_the_results": {"notes": ["G₀W₀ starts from r²SCAN without rVV10, whose gap on this structure is 0.43 eV.", "On 24 k-points, with the screening and the empty bands cut off at 100 eV, G₀W₀'s gap is an unconverged 0.96 eV between the final edge states. Extrapolating the mesh, from 10 and 24 points, changes that by +0.02 eV. The DFT code's own correction for the incomplete basis, taken from two further runs on that finer mesh, one without it and one with it and with the program's own choice of bands and screening cutoff, changes it by +0.17 eV. The numerical error is about ±0.25 eV, mostly from the basis. The basis's share of that error isn't measured for this crystal, but is taken as 40% of the correction, and at least 0.25 eV.", "The compact d levels of Cu converge very slowly with the basis in GW, so where they form a band edge, the gap rests on the DFT code's correction for that basis, and may be off by a few tenths of an eV.", "As is usual, this G₀W₀ takes only the self-energy's diagonal, and linearises the quasiparticle equation. The weights Z are from the runs without the basis correction.", "The DFT code gives the quasiparticle levels and their correction for the basis, and our own scripts extrapolate them in k-points and interpolate them onto a denser mesh of k-points."]}, "run_times": {"this_property": ["G₀W₀@r²SCAN quasiparticle energies with their ground state (12 atoms, 10 k-points, 877 bands, 100 eV screening cutoff): 66 s on 4 vCPUs (AMD EPYC).", "G₀W₀@r²SCAN quasiparticle energies with their ground state (12 atoms, 24 k-points, 877 bands, 100 eV screening cutoff): 35 s on 16 vCPUs (AMD EPYC).", "r²SCAN+rVV10 single point with band energies (12 atoms, 80 k-points, bands at 6 k-points): 10 s on 4 vCPUs (AMD EPYC).", "G₀W₀@r²SCAN quasiparticle energies without the basis correction, with their ground state (12 atoms, 24 k-points, 877 bands, 100 eV screening cutoff): 4.7 min on 4 vCPUs (Intel Xeon).", "G₀W₀@r²SCAN quasiparticle energies with the basis correction, with their ground state (12 atoms, 24 k-points, 533 bands, 100 eV screening cutoff): 6.4 min on 4 vCPUs (Intel Xeon).", "r²SCAN single point, 2 runs (12 atoms): 7 s (48 k-points) and 11 s (120 k-points) on 4 vCPUs (AMD EPYC).", "r²SCAN single point with band energies (12 atoms, 80 k-points, bands at 71 k-points): 17 s on 16 vCPUs (AMD EPYC).", "r²SCAN single point with band energies (12 atoms, 80 k-points, bands at 15 k-points): 10 s on 4 vCPUs (AMD EPYC).", "r²SCAN+SOC single point with band energies (12 atoms, 40 k-points, with a search for the band edges over many further k-points): 32 s on 16 vCPUs (AMD EPYC).", "Together these used 74 vCPU-minutes."]}}